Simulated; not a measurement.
{"formula": "Gd2Te4O11", "space_group": "C2/c", "property": "band gap and magnetic moments under pressure", "method": {"name": "r²SCAN, from cells of slightly less and more volume with the shape and atoms relaxed, at 0 K", "program": "dft", "known_error": "In our tests of r²SCAN on nine mostly stiff crystals without moments, the gap's dE/d ln V was on average 1.0 eV from the measured one and its dE/dP 7 meV per GPa, though a soft crystal's error per GPa can be many times that, and those tests say nothing of a magnet's slopes."}, "notes": ["The slopes leave out spin–orbit coupling, which can change them.", "The remaining notes are on the crystal's structure and ground state.", "The gap in r²SCAN is typically 20 to 30% too narrow, by our tests.", "r²SCAN can choose the wrong magnetic order, or give one to a crystal that really has none."], "caution": "Some of these results are doubtful; see the notes after them.", "values": {"gap_slope_with_pressure_meV_per_GPa": null, "gap_slope_with_log_volume_eV": null, "least_direct_gap_slope_with_log_volume_eV": null, "log_moment_slope_with_log_volume": 0.01, "hydrostatic_bulk_modulus_GPa": 53.2}, "structure": {"cell": {"a": 12.508, "b": 5.176, "c": 16.238, "beta": 105.54}, "sites": [["Gd", "8f", 0.1184, 0.2477, 0.0369], ["Te", "8f", 0.1202, 0.2223, 0.6993], ["Te", "8f", 0.1298, 0.2196, 0.3738], ["O", "4e", 0, 0.6515, 0.25], ["O", "8f", 0.0244, 0.0854, 0.5976], ["O", "8f", 0.0716, 0.3866, 0.4546], ["O", "8f", 0.1462, 0.4462, 0.1683], ["O", "8f", 0.2076, 0.0428, 0.9453], ["O", "8f", 0.2472, 0.0658, 0.6267]], "relaxed_in": "r²SCAN", "starting_structure": "a measured one from the Crystallography Open Database"}, "ground_state": {"method": "r²SCAN", "program": "dft", "energy_above_hull_meV_per_atom": 0, "band_gap_eV": 3.81, "band_gap_with_spin_orbit_eV": 3.78, "magnetic_order": "antiferromagnetic"}, "notes_on_the_results": {"notes": ["With 2% less and more volume (steps of 0.02 in ln V), and the shape and atoms relaxed, in the same magnetic order, the pressure changes by +1.16 and −0.97 GPa, which is a bulk modulus of 53.2 GPa. Each 1% of volume changes a by 0.19%, b by 0.22% and c by 0.47%, and the angles too.", "The r²SCAN gap changes by −26 meV when squeezed and by +15 meV when stretched. Those make no single slope. The squeezed side alone gives a dE/d ln V of 1.31 eV and the stretched side 0.75, and neither counts as a result.", "The least direct gap changes by −41 meV when squeezed and by +29 meV when stretched. Those make no single slope. The squeezed side alone gives a dE/d ln V of 2.03 eV and the stretched side 1.44, and neither counts as a result.", "The integral of the spin density's size, which is 0.83 μB per atom, changes by −0.01% when squeezed and by +0.01% when stretched, so d ln m/d ln V is 0.01."]}, "run_times": {"this_property": ["r²SCAN relaxation in a fixed cell, 7 runs (34 atoms, 98 k-points, spin-polarised): from 2.4 min (3 steps) to 4.8 min (7 steps) on 16 vCPUs (AMD EPYC), summing to 24 min.", "r²SCAN single point with band energies, 3 runs (34 atoms, 98 k-points, bands at 29 k-points, spin-polarised): 62 s to 1.8 min each on 16 vCPUs (AMD EPYC), summing to 4.1 min.", "Together these used 7.6 vCPU-hours."]}}